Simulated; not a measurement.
{"formula": "SnS2", "space_group": "P6_3mc", "property": "effective masses", "method": {"name": "r²SCAN+rVV10 without spin–orbit coupling or phonons, as the bare bands' conductivity masses, averaged over each edge's carriers at 300 K", "program": "The DFT code and BoltzTraP2 26.3.1", "known_error": "In our tests against HSE06 with spin–orbit coupling, r²SCAN's mean masses were 8% off for the electrons of 12 semiconductors and 13% off for the holes of nine, which were mostly too light."}, "notes": ["A carrier's mass is the harmonic mean over directions.", "The distance to the next band is the least at one k-point, among the states within 0.1 eV of the edge.", "Coordinates of k are in the reciprocal axes of the conventional cell.", "The remaining notes are on the crystal's structure and ground state.", "The gap in r²SCAN+rVV10 is typically 20 to 30% too narrow, by our tests."], "values": {"electron_mass_mₑ": 0.42, "electron_masses_by_direction_mₑ": {"in the ab plane": 0.36, "along c": 0.63}, "electron_density_of_states_mass_mₑ": 0.95, "effective_density_of_conduction_states_at_300_K_per_cm3": 2.3e+19, "conduction_bottom_at": "M", "distance_to_the_next_conduction_band_eV": 0.31, "hole_mass_mₑ": 1.4, "hole_masses_by_direction_mₑ": {"in the ab plane": 3.7, "along c": 0.62}, "hole_density_of_states_mass_mₑ": 6.4, "effective_density_of_valence_states_at_300_K_per_cm3": 4e+20, "valence_top_at": "near k = (0.11, 0.11, 0)", "distance_to_the_next_valence_band_eV": 0.02}, "structure": {"cell": {"a": 3.661, "c": 11.942}, "sites": [["Sn", "2b", "1/3", "2/3", 0], ["S", "2a", 0, 0, 0.1227], ["S", "2b", "1/3", "2/3", 0.3774]], "relaxed_in": "r²SCAN+rVV10", "starting_structure": "a calculated one from the Materials Project"}, "ground_state": {"method": "r²SCAN+rVV10", "program": "dft", "energy_above_hull_meV_per_atom": 0, "magnetic_order": "none"}, "run_times": {"this_property": ["r²SCAN+rVV10 single point with band energies, 3 runs (6 atoms, 98 k-points): from 5 s (bands at 1 k-point) to 23 s (bands at 131 k-points) on 4 vCPUs, summing to 41 s.", "r²SCAN+rVV10 single point with band energies, 4 runs (6 atoms, 98 k-points): from 8 s (bands at 206 k-points) to 11 s (bands at 320 k-points) on 16 vCPUs, summing to 37 s.", "BoltzTraP2, band interpolation and Boltzmann transport (6 atoms, 7 bands, 591 irreducible k-points): 58 s on 4 vCPUs (AMD EPYC).", "Together these used 16 vCPU-minutes."]}}